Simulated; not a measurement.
{"formula": "Ca3AuAl3Si2", "space_group": "P-62m", "property": "orbital make-up of the electronic states", "method": {"name": "r²SCAN, with Löwdin's projections of the states", "program": "our DFT code", "known_error": "In our tests on 61 crystals, our DFT code and VASP agreed within 0.05 eV on a centre and 1 point on a share nine times in ten, but another choice of orbitals often changes a share by 10 to 60% of itself, and typically moves a centre by 0.1 eV, or by 0.3 for an early metal's d and 0.7 for a metal's p."}, "notes": ["Our DFT code projects the states on free atoms' orbitals, made orthogonal by Löwdin's method, and our own script averages over energy, so counts and shares are approximate.", "A shell's centre is the mean energy of the middle 80% of its filled states, over all its element's atoms, and its marks are the means around their 10% and 90% points. Its count includes its share of the bonds, so a formally empty shell has one too.", "Energies are from the Fermi level, and states are counted down to −12 eV, or −17 for Al 3p and Si 3p. A shell may have gaps between its marks, so its centre is a mean and needn't be a level. Weight in a distant band can pull a mark far out, and the centre too.", "Densities of states are of both spins, and are converged to about 5%, except beside narrow peaks and in dips. Those at the Fermi level are averaged over about 0.1 eV, so beside a steep edge they take in its tail.", "The rest of the states lies in shells that aren't named, such as most elements' outer s, or in no orbital, as between the atoms. Most metals' empty p shells aren't projected on, so their neighbours' counts and shares take in part of that weight.", "The empty d shell of Ca is projected on for the shares, and not for the counts.", "The d shell of Ca is wide enough to take in part of the neighbours' states, so its weight at the Fermi level can be too high.", "These states are calculated without spin–orbit coupling, which would split Au 5d."], "structure": {"cell": {"a": 6.934, "c": 4.382}, "sites": [["Ca", "3f", 0.4274, 0, 0], ["Au", "1a", 0, 0, 0], ["Al", "3g", 0.7585, 0, 0.5], ["Si", "2d", "1/3", "2/3", 0.5]], "relaxed_in": "r²SCAN", "starting_structure": "a calculated one from the Alexandria database"}, "values": {"filled_shells": {"Au 5d": {"electrons_per_atom": 9.6, "centre_eV": -5.85, "lower_mark_eV": -6.6, "upper_mark_eV": -4.9}, "Al 3p": {"electrons_per_atom": 2.5, "centre_eV": -3.64, "lower_mark_eV": -8.1, "upper_mark_eV": -1.1}, "Si 3p": {"electrons_per_atom": 3.7, "centre_eV": -2.66, "lower_mark_eV": -5.3, "upper_mark_eV": -1.2}}, "states_at_the_fermi_level_per_eV_per_atom": 0.13, "mean_states_per_eV_per_atom_in_ranges_from_the_fermi_level": {"−1.5 to 0 eV": 0.29, "−0.3 to 0 eV": 0.057, "0 to 0.3 eV": 0.31, "0 to 1.5 eV": 0.38}, "shares_at_the_fermi_level_percent": {"Al 3p": 29, "Ca 3d": 20, "Si 3p": 15, "Au 5d": 6, "the rest": 29}, "states_at_the_fermi_level_per_eV_per_atom_of_its_element": {"Ca 3d": 0.078, "Au 5d": 0.073, "Al 3p": 0.11, "Si 3p": 0.088}}, "ground_state": {"method": "r²SCAN", "program": "our DFT code", "energy_above_hull_meV_per_atom": 0, "magnetic_order": "none"}, "notes_on_the_results": {"notes": ["Within 1.5 eV of the Fermi level the density of states, per eV and atom and averaged over about 0.1 eV, is highest (0.63) at −1.15 eV. Within 1.5 eV of the Fermi level it is lowest (0.051) at −0.15 eV."]}, "run_times": {"this_property": ["Our DFT code, r²SCAN single point with density of states, 2 runs (9 atoms, 288 k-points, 1,815-point k-mesh for the density of states): 14 to 17 s each on 16 vCPUs (AMD EPYC).", "Of these, the runs added for the analysis of the shells (methods run: r²SCAN) used 4.5 vCPU-minutes.", "Of these, the runs added for the analysis of the Fermi level (methods run: r²SCAN) used 3.7 vCPU-minutes.", "A calculation may also rest on runs that weren't added for it."]}}